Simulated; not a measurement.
{"formula": "Li8SbS6", "space_group": "R-3", "property": "effective masses", "method": {"name": "r²SCAN without spin–orbit coupling or phonons, as the bare bands' conductivity masses, averaged over each edge's carriers at 300 K", "program": "The DFT code and BoltzTraP2 26.3.1", "known_error": "We have no test on magnets or on bands as narrow as its holes', whose masses depend strongly on the functional, and whose real carriers often hop as small polarons."}, "notes": ["A carrier's mass is the harmonic mean over directions.", "The distance to the next band is the least at one k-point, among the states within 0.1 eV of the edge.", "The masses are averaged over magnetic domains.", "The moments are held in their order, which a real crystal may have lost at 300 K. Another order, even of nearly the same energy, can halve or double a heavy mass.", "The remaining notes are on the crystal's structure and ground state.", "r²SCAN can choose the wrong magnetic order, or give one to a crystal that really has none."], "caution": "Some of these results are doubtful; see the notes after them.", "values": {"electron_mass_mₑ": 2.7, "electron_masses_by_direction_mₑ": {"in the ab plane": 3.2, "along c": 2.0}, "electron_density_of_states_mass_mₑ": 2.0, "effective_density_of_conduction_states_at_300_K_per_cm3": 7.2e+19, "distance_to_the_next_conduction_band_of_its_spin_eV": 2.71, "hole_mass_mₑ": 15, "hole_masses_by_direction_mₑ": {"in the ab plane": 14, "along c": 15}, "hole_density_of_states_mass_mₑ": 13, "effective_density_of_valence_states_at_300_K_per_cm3": 1.1e+21, "distance_to_the_next_valence_band_of_its_spin_eV": 0.83}, "structure": {"cell": {"a": 6.824, "c": 18.86}, "sites": [["Li", "6c", 0, 0, 0.3412], ["Li", "18f", 0.007, 0.318, 0.2121], ["Sb", "3a", 0, 0, 0], ["S", "18f", 0.0098, 0.3549, 0.7471]], "relaxed_in": "r²SCAN", "starting_structure": "a calculated one from the Materials Project"}, "ground_state": {"method": "r²SCAN", "program": "dft", "energy_above_hull_meV_per_atom": 67, "magnetic_order": "antiferromagnetic", "kind_of_order_is_decided_in_this_method": false}, "notes_on_the_results": {"notes": ["The gap of these bands, 0.18 eV, is well under HSE06's, 0.55, so their edges may be other states than the real ones, or have other shapes.", "The magnetic cell is twice as large as the crystal's primitive cell. That folds the bands, so the next band can be the same one, brought from another wavevector.", "The remaining notes are on the crystal's structure and ground state.", "Learned potentials relaxed some other structures of this formula and put them higher, and DFT didn't calculate them, so one may still be lower.", "The magnetic order is undecided, since the lowest states are too close to rank with confidence.", "In r²SCAN, a gap as narrow as this crystal's is often half the real one, or less."]}, "run_times": {"this_property": ["r²SCAN single point with band energies, 5 runs (30 atoms, 256 k-points, spin-polarised): from 98 s (bands at 56 k-points) to 3.2 min (bands at 320 k-points) on 16 vCPUs (Intel Xeon), summing to 12 min.", "BoltzTraP2, band interpolation and Boltzmann transport (30 atoms, 4 bands, 389 irreducible k-points): 5 s on 4 vCPUs (AMD EPYC).", "Together these used 3.2 vCPU-hours."]}}